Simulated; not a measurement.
{"formula": "SrLa3Te4", "space_group": "Cmmm", "property": "surface energy and work function", "of": {"face": "(2 0 1)", "termination": "SrLa3Te4, with SrLa3Te4 at 3.25 Å beneath it as cut"}, "method": {"name": "r²SCAN+rVV10 on a slab", "program": "dft", "known_error": "In our r²SCAN tests, work functions were 0.2 eV too low on average and up to 0.7 (37 faces of 16 crystals), and five elements' mean surface energies within 21% of measurement; compounds' are untested."}, "notes": ["The surface stress is rough: in our test on one face of a metal, it went from 0.8 to 1.9 N/m with the mesh and the thickness.", "The cut breaks 7.1 La–Te (3.24 to 3.25 Å) and 2.4 Sr–Te (3.25 Å) bonds per nm², for the two new faces together.", "The slab is bare and stoichiometric. A learned potential (PET-OMat) chose its cut and starting positions, from which r²SCAN+rVV10 relaxed it. A reconstruction may have been missed, and no other thickness was tried.", "The values leave out spin–orbit coupling."], "structure": {"cell": {"a": 9.214, "b": 12.999, "c": 4.58}, "sites": [["Sr", "2a", 0, 0, 0], ["La", "2b", 0.5, 0, 0], ["La", "4f", 0.25, 0.25, 0.5], ["Te", "4h", 0.251, 0, 0.5], ["Te", "4i", 0, 0.2504, 0]], "relaxed_in": "r²SCAN+rVV10", "starting_structure": "a calculated one from the Alexandria database", "slab": {"atoms": 32, "thickness_A": 13.0, "surface_cell": {"a": 9.19, "b": 9.19, "gamma": 90.0}}}, "values": {"surface_energy_J_per_m2": 0.55, "work_function_eV": 2.8, "tensile_surface_stress_averaged_over_directions_N_per_m": 1.1, "outer_atoms_move_out_from_slab_middle_A": {"Te": {"least": 0.18, "greatest": 0.29}, "La": -0.24, "Sr": -0.09}}, "ground_state": {"method": "r²SCAN+rVV10", "program": "dft", "energy_above_hull_meV_per_atom": 26, "magnetic_order": "none"}, "run_times": {"this_property": ["The learned potential PET-OMat, first guess at the structure, which DFT may not use (8 atoms): 8 s on 4 vCPUs (Intel Xeon).", "The learned potential PET-OMat, screening and relaxations of candidate slabs, 3 runs (at most 112 atoms): from 29 s (1 face) to 96 s (13 faces) on 16 vCPUs, summing to 2.8 min.", "r²SCAN+rVV10 relaxation in a fixed cell, 5 runs (cell with vacuum): from 28 s (16 atoms, 32 k-points, 5 steps) to 2.5 min (32 atoms, 24 k-points, 5 steps) on 16 vCPUs, summing to 6.0 min.", "r²SCAN+rVV10 single point, 7 runs: from 24 s (8 atoms, 756 k-points) to 2.7 min (16 atoms, 432 k-points) on 16 vCPUs, summing to 9.4 min.", "r²SCAN+rVV10 single point, 3 runs: from 47 s (8 atoms, 720 k-points) to 2.2 min (32 atoms, 36 k-points, cell with vacuum) on 4 vCPUs (Intel Xeon 6975P-C), summing to 3.9 min.", "Together these used 5.1 vCPU-hours.", "These runs were for 5 cuts of its faces together."]}}